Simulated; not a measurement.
{"formula": "SiC", "space_group": "P6_3mc", "property": "Bader charges", "method": {"name": "r²SCAN, with Bader's analysis of the density", "program": "our DFT code", "known_error": "In our tests on over 100 crystals, our DFT code's and VASP's mean charges of an element differed by 0.01 e in the median, and by about 0.3 e at most, in perchlorates, where our DFT code's match a calculation with all the electrons."}, "notes": ["A Bader charge is not an oxidation state: in a salt it's usually smaller, and in an alloy it also counts how the atoms share the space.", "Our own script averages the atoms' charges, and gives any maximum of the density on a bond between two like atoms of a non-metal or metalloid to those atoms.", "The remaining notes are on the crystal's structure and ground state.", "The gap in r²SCAN is typically 20 to 30% too narrow, by our tests."], "caution": "The crystal's structure or ground state is in some doubt; see the notes after the results.", "structure": {"cell": {"a": 3.079, "c": 15.106}, "sites": [["Si", "2a", 0, 0, 0], ["Si", "2b", "1/3", "2/3", 0.1668], ["Si", "2b", "1/3", "2/3", 0.8333], ["C", "2a", 0, 0, 0.3746], ["C", "2b", "1/3", "2/3", 0.0418], ["C", "2b", "1/3", "2/3", 0.7083]], "relaxed_in": "r²SCAN", "starting_structure": "a measured one from the Crystallography Open Database"}, "values": {"mean_charges_e": {"Si": 2.88, "C": -2.88}, "mean_basin_volumes_Å3": {"Si": 4.3, "C": 16.4}}, "ground_state": {"method": "r²SCAN", "program": "our DFT code", "energy_above_hull_meV_per_atom": 0, "magnetic_order": "none"}, "notes_on_the_results": {"notes": ["The remaining notes are on the crystal's structure and ground state.", "One structure of this formula that might lie lower, SiC (a second form in space group R3m, with 98 atoms in its primitive cell), went uncalculated, so the energy above the hull may be too low."]}, "run_times": {"this_property": ["Our DFT code, r²SCAN single point with Bader charges (12 atoms, 432 k-points): 9 s on 4 vCPUs (AMD EPYC)."]}}